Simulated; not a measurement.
{"formula": "Sc6Pd5Ag", "space_group": "Immm", "property": "plasma frequency and Fermi velocity", "method": {"name": "r²SCAN", "program": "The DFT code and BoltzTraP2 26.3.1", "known_error": "In our tests on 28 metals, its plasma frequencies missed the measured ones by 13% in the median and were mostly too high, most of all in the magnets Fe and FeSn, at 1.7 and 2.6 times the measured."}, "notes": ["BoltzTraP2 interpolated the bands from 8410 irreducible k-points. The sums over the Fermi surface are at 300 K, without spin–orbit coupling. The plasma frequency is Drude's, unscreened. All electrons are taken to have one mean free path λ, which isn't calculated. Correlations that make electrons heavier are left out."], "values": {"plasma_frequency_eV": 5.78, "rms_fermi_velocity_1e5_m_per_s": 6.03, "resistivity_times_mean_free_path_1e-16_ohm_m2": 9.26, "lowest_plasma_frequency_eV": 5.51, "highest_plasma_frequency_eV": 6.02, "resistivity_times_mean_free_path_along_best_axis_1e-16_ohm_m2": 8.65, "resistivity_times_mean_free_path_along_worst_axis_1e-16_ohm_m2": 10.3}, "structure": {"cell": {"a": 4.68, "b": 6.654, "c": 14.013}, "sites": [["Sc", "4g", 0, 0.2432, 0], ["Sc", "8l", 0, 0.2533, 0.3307], ["Pd", "2b", 0, 0.5, 0.5], ["Pd", "4i", 0, 0, 0.1678], ["Pd", "4j", 0.5, 0, 0.3361], ["Ag", "2c", 0.5, 0.5, 0]], "relaxed_in": "r²SCAN", "starting_structure": "a calculated one from the Alexandria database"}, "ground_state": {"method": "r²SCAN", "program": "dft", "energy_above_hull_meV_per_atom": 5, "magnetic_order": "none"}, "notes_on_the_results": {"notes": ["The plasma frequency is 6.02 eV along a, 5.80 along b and 5.51 along c, with a root mean square of 5.78. On their own k-mesh, these sums have 0.64 states per eV and atom at the Fermi level.", "The resistivity times λ is 8.65 × 10⁻¹⁶ Ω m² along a, 9.01 along b and 10.3 along c, with a harmonic mean of 9.26."]}, "run_times": {"this_property": ["r²SCAN single point with band energies, 22 runs (12 atoms, 192 k-points): from 14 s (bands at 65 k-points) to 46 s (bands at 934 k-points) on 16 vCPUs, summing to 12 min.", "BoltzTraP2, band interpolation and Boltzmann transport, 5 runs (12 atoms, 9 bands): from 4 s (65 irreducible k-points) to 58 s (2,800 irreducible k-points) on 4 vCPUs (AMD EPYC), summing to 88 s.", "BoltzTraP2, band interpolation and Boltzmann transport (12 atoms, 9 bands, 8,410 irreducible k-points): 5.6 min on 32 vCPUs (AMD EPYC).", "Together these used 6.2 vCPU-hours."]}}